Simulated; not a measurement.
{"formula": "WB", "space_group": "Cmcm", "property": "shifts of the vibrations at Γ with pressure", "method": {"name": "harmonic modes at Γ, from force constants by perturbation theory in r²SCAN, in cells with 2% less and more volume, with the shape and atoms relaxed", "program": "The DFT code, with our own scripts for the modes and their slopes", "known_error": "In our only test on a metal, Sb, the slope was nearly twice the measured one, while in 14 insulators without moments, half of 62 measured slopes, all under 10 cm⁻¹ per GPa, were met within 0.4."}, "notes": ["A Grüneisen parameter is −d ln ν/d ln V, and a slope is that times the frequency over the bulk modulus, both at zero pressure and 0 K.", "In our tests, two codes' Grüneisen parameters differed by up to 0.15 for lines above 170 cm⁻¹, and mostly by up to 0.4 for those from 90 to 150, and none under 90 was compared. For a line near 90 cm⁻¹ that pressure softens fast, they were −5.9 and −4.4.", "In our tests on 20 non-magnetic metals in r²SCAN, 1.5 times the k-points along each axis changed the highest line's Grüneisen parameter by 3% or less in 18, and by 10 and 14% in the other two.", "The k-points can move a metal's low modes far: in our tests a denser mesh raised one by half in one metal, and made a large imaginary one real in another.", "The values leave out spin–orbit coupling.", "The remaining notes are on the crystal's structure and ground state.", "A real form can lie above another if it is made at high pressure or temperature. DFT can also misrank two forms, as r²SCAN puts rutile above anatase, and hcp Co above bcc."], "caution": "Some of these results are doubtful; see the notes after them.", "structure": {"cell": {"a": 3.161, "b": 8.456, "c": 3.096}, "sites": [["W", "4c", 0, 0.1446, 0.25], ["B", "4c", 0, 0.4387, 0.25]], "relaxed_in": "r²SCAN", "starting_structure": "a calculated one from the Materials Project"}, "values": {"highest_mode_slope_cm-1_per_GPa": 3.4, "highest_mode_gruneisen_parameter": 1.84, "least_gruneisen_parameter_of_modes_from_50_cm-1": 1.69, "modes": [{"frequency_cm-1": 159, "symmetry": "B1g", "allowed_in": "Raman", "gruneisen_parameter": 2.5, "slope_cm-1_per_GPa": 1.1, "kinetic_energy_and_motion": "W 100%"}, {"frequency_cm-1": 168, "symmetry": "B3g", "allowed_in": "Raman", "gruneisen_parameter": 1.9, "slope_cm-1_per_GPa": 0.9, "kinetic_energy_and_motion": "W 99%"}, {"frequency_cm-1": 203, "symmetry": "Ag", "allowed_in": "Raman", "gruneisen_parameter": 1.93, "slope_cm-1_per_GPa": 1.1, "kinetic_energy_and_motion": "W 99%"}, {"frequency_cm-1": 493, "symmetry": "B2u", "allowed_in": "infrared", "gruneisen_parameter": 1.74, "slope_cm-1_per_GPa": 2.4, "kinetic_energy_and_motion": "B 94%"}, {"frequency_cm-1": 494, "symmetry": "B1u", "allowed_in": "infrared", "gruneisen_parameter": 1.74, "slope_cm-1_per_GPa": 2.4, "kinetic_energy_and_motion": "B 94%"}, {"frequency_cm-1": 561, "symmetry": "B1g", "allowed_in": "Raman", "gruneisen_parameter": 1.69, "slope_cm-1_per_GPa": 2.6, "kinetic_energy_and_motion": "B 100%"}, {"frequency_cm-1": 590, "symmetry": "B3u", "allowed_in": "infrared", "gruneisen_parameter": 1.72, "slope_cm-1_per_GPa": 2.8, "kinetic_energy_and_motion": "B 94%"}, {"frequency_cm-1": 591, "symmetry": "Ag", "allowed_in": "Raman", "gruneisen_parameter": 1.74, "slope_cm-1_per_GPa": 2.9, "kinetic_energy_and_motion": "B 99%; stretches B–B"}, {"frequency_cm-1": 670, "symmetry": "B3g", "allowed_in": "Raman", "gruneisen_parameter": 1.84, "slope_cm-1_per_GPa": 3.4, "kinetic_energy_and_motion": "B 99%; stretches B–B"}], "bulk_modulus_GPa": 359, "percent_change_of_axes_for_1_percent_of_volume": {"a": 0.35, "b": 0.31, "c": 0.34}}, "measured": ["Measured on WB (I41/amd): bulk modulus 381 GPa (powder, radial X-ray diffraction in a diamond anvil cell to 36 GPa)."], "ground_state": {"method": "r²SCAN", "program": "dft", "energy_above_hull_meV_per_atom": 15, "magnetic_order": "none"}, "notes_on_the_results": {"notes": ["If it's really a metal, free electrons largely hide the infrared lines.", "A separate calculation of its harmonic spectrum, by frozen waves, found no imaginary mode at its own wavevectors.", "The remaining notes are on the crystal's structure and ground state.", "The crystal lies 15 meV per atom above another structure of this formula, a measured one (COD 9008954) in space group I4_1/amd."]}, "run_times": {"this_property": ["r²SCAN relaxation in a fixed cell, 3 runs (4 atoms, 4,992 k-points): from 9 s (1 step) to 22 s (4 steps) on 4 vCPUs, summing to 45 s.", "r²SCAN relaxation in a fixed cell (4 atoms, 4,992 k-points, 4 steps): 14 s on 16 vCPUs (AMD EPYC).", "r²SCAN relaxation in a fixed cell, 4 runs (4 atoms, 4,992 k-points): from 7 s (1 step) to 12 s (3 steps) on 16 vCPUs (AMD EPYC), summing to 37 s.", "r²SCAN DFPT Γ-point phonons with their ground state, 3 runs (4 atoms, 5,040 k-points): 2.6 to 3.2 min each on 16 vCPUs (AMD EPYC), summing to 8.5 min.", "Together these used 2.5 vCPU-hours."]}}